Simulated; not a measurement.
{"material": "amorphous Al₆₈Lu₃₂ oxide", "nominal_atomic_percent": {"Al": 27.2, "Lu": 12.8, "O": 60.0}, "how_its_cells_were_made": "The learned potential PET-MAD-S 1.6 cooled 6 melts of about 100 atoms (starting temperature 3300 to 3900 K) at 73 to 86 K/ps, with its pressure corrected to DFT's, to 45% of their starting temperature, and then to 300 K in a few ps. VASP, in r²SCAN+rVV10 without spin, then relaxed each glass's atoms and volume at 0 K. Springs kept the hot anions from pairing. So fast a quench leaves more disorder than a real glass has, and the composition may really crystallise or unmix.", "cell": "Number 1 of 5. One cell's values scatter about the glass's.", "atoms_in_the_cell": {"Al": 27, "Lu": 13, "O": 60}, "structure": {"method": "A learned potential's quench, last relaxed in r²SCAN+rVV10 by our DFT code.", "cubic_cell_side_angstrom": 10.626, "positions_angstrom": {"Al": [[5.66, 10.06, 3.12], [0.79, 1.04, 4.38], [1.08, 3.55, 0.28], [1.45, 5.99, 2.33], [4.9, 7.49, 8.12], [4.51, 9.9, 6.19], [3.4, 7.01, 5.35], [0.95, 1.38, 7.23], [6.32, 7.01, 10.5], [3.51, 2.13, 5.52], [8.03, 7.99, 2.0], [4.04, 9.45, 0.65], [7.9, 0.17, 1.36], [7.56, 5.96, 7.56], [9.16, 2.73, 5.88], [9.26, 8.44, 6.49], [8.83, 3.02, 0.57], [3.96, 5.84, 3.0], [1.55, 9.14, 6.42], [2.16, 9.93, 9.46], [0.84, 8.52, 0.8], [0.26, 0.82, 1.41], [6.81, 4.7, 1.7], [1.96, 6.85, 8.16], [4.83, 4.86, 6.92], [5.9, 2.25, 0.36], [9.61, 9.42, 9.66]], "Lu": [[9.68, 5.86, 10.35], [7.71, 0.56, 4.96], [9.08, 4.97, 3.77], [10.21, 8.79, 3.7], [6.15, 10.27, 9.35], [3.74, 4.97, 10.35], [3.55, 2.12, 2.39], [5.94, 3.49, 4.19], [6.95, 3.14, 8.2], [6.73, 7.48, 4.55], [3.56, 2.04, 8.81], [0.25, 4.08, 8.03], [1.65, 4.43, 5.07]], "O": [[6.6, 4.74, 6.68], [5.35, 8.47, 10.54], [0.85, 5.21, 0.82], [4.02, 4.11, 3.05], [7.36, 3.03, 10.31], [4.18, 2.75, 0.32], [8.12, 7.08, 6.38], [3.14, 8.78, 5.71], [0.57, 6.04, 8.74], [0.42, 10.22, 0.08], [9.22, 1.47, 1.3], [5.19, 9.15, 7.66], [6.47, 8.5, 2.62], [1.68, 0.77, 8.65], [4.77, 6.62, 6.58], [2.01, 2.77, 6.82], [9.79, 1.42, 4.79], [2.11, 3.68, 9.5], [0.49, 4.82, 3.32], [4.72, 1.67, 4.2], [3.12, 6.13, 1.51], [8.75, 7.15, 3.4], [2.45, 8.75, 0.23], [5.72, 5.51, 0.56], [8.13, 10.09, 10.24], [2.12, 2.21, 4.27], [9.0, 9.44, 1.97], [10.25, 7.92, 10.34], [8.55, 9.29, 5.11], [0.76, 7.65, 2.29], [6.23, 0.56, 0.7], [10.2, 4.27, 5.84], [4.15, 3.83, 5.68], [7.91, 7.03, 0.57], [1.83, 8.7, 8.12], [4.72, 6.97, 4.1], [3.8, 10.57, 9.88], [3.95, 0.86, 6.69], [5.7, 1.64, 9.0], [4.15, 10.27, 2.21], [7.12, 0.44, 2.99], [1.42, 2.16, 1.31], [8.62, 4.97, 8.53], [8.06, 3.27, 4.49], [2.24, 6.14, 6.54], [5.73, 9.71, 4.92], [1.19, 0.17, 5.93], [0.24, 8.2, 5.73], [7.6, 1.94, 6.6], [4.74, 4.07, 8.47], [8.62, 4.51, 1.53], [6.23, 3.06, 1.99], [0.68, 0.02, 2.95], [10.14, 3.44, 10.11], [6.45, 6.82, 8.73], [3.55, 6.71, 8.98], [10.05, 2.16, 7.41], [2.45, 6.2, 4.0], [6.75, 5.42, 3.33], [9.48, 9.29, 7.95]]}}, "density": {"method": "The volume that VASP's r²SCAN+rVV10 gave after the learned potential's quench.", "known_error": "It was 4% from the measured density (root mean square) in 45 oxide glasses and dense films.", "g_per_cm3": 5.48}, "thermal_conductivity": {"method": "Calculated by the harmonic theory of Allen and Feldman, in r²SCAN+rVV10 without spin, by our plane-wave PAW DFT code. That relaxed the cell's atoms again at its volume, to 0.003 eV/Å, and found its force constants by perturbation theory, at 500 eV and Γ. They were interpolated to 4×4×4 wavevectors, with the long-ranged forces of the Born charges. A mode's diffusivity sums its couplings to the others by the heat flux, and we gave that sum's delta function a Gaussian's standard deviation of 1.3 meV, which is four spacings of the lower half of the modes. The modes have Bose–Einstein statistics, and the structure is frozen at every temperature. Anharmonicity, the long free paths of sound waves, any electrons' heat and a film's interfaces are left out.", "known_error": "It usually reads low, and it failed its check on films. For about 55 bulk oxide glasses at room temperature, it gave a median 0.8 of the measured value, and 0.65 to 1.1 for eight in ten. About a quarter of those were measured as diffusivities, which we multiplied by our own heat capacities. For 19 oxide and nitride films the median was 0.8 too, but that range was 0.5 to 1.6, and it predicted the changes between one laboratory's films no better than assuming none. In–Zn and In–Ga–Zn oxides read 0.45 to 0.75, and no oxide of Hf or Zr could be checked. Other temperatures are nearly unchecked, and the cold values can be much lower still, as Si₃N₄'s was at 100 K.", "at_300_k_w_per_m_k": 0.863, "along_x_y_and_z_at_300_k_w_per_m_k": [0.877, 0.817, 0.894], "by_temperature_w_per_m_k": {"100 K": 0.357, "150 K": 0.537, "200 K": 0.678, "250 K": 0.784, "300 K": 0.863, "400 K": 0.966, "500 K": 1.03, "600 K": 1.06}}, "dielectric_response": {"method": "Perturbation theory in r²SCAN+rVV10 by our DFT code, on a shifted 2×2×2 mesh, with the ions' part from the harmonic modes at Γ. One soft mode can dominate that part in a cell.", "known_error": "These weren't themselves checked against measurements. In 356 oxide cells both constants were a median 2% above those of a method in VASP, whose static constant erred by about 25% against measured oxides. That one was 1.6 to 1.8 times too high for five of nine films with much La or Zr, and only 0.4 to 0.6 of the four highest measured constants, those of Nb₂O₅, SrTa₂O₆, LaLuO₃ and a bismuth borate.", "electronic_dielectric_constant": 3.17, "static_dielectric_constant": 11.4, "mean_born_charges_e": {"Al": 2.72, "Lu": 3.54, "O": -1.99}}, "notes_on_the_results": {"remarks": ["One melt gave no relaxation. The relaxation stalled."]}, "run_times": ["r²SCAN+rVV10 relaxation, perturbation theory with a field and Allen–Feldman sums in our DFT code (100 atoms): 526 s on 16 vCPUs (AMD EPYC)."]}